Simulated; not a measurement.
{"formula": "MnRhPtGa", "space_group": "I-4m2", "property": "plasma frequency and Fermi velocity", "method": {"name": "r²SCAN", "program": "The DFT code and BoltzTraP2 26.3.1", "known_error": "In our tests on 28 metals, its plasma frequencies missed the measured ones by 13% in the median and were mostly too high, most of all in the magnets Fe and FeSn, at 1.7 and 2.6 times the measured."}, "notes": ["BoltzTraP2 interpolated the bands from 180 irreducible k-points. The sums over the Fermi surface are at 300 K, without spin–orbit coupling. The plasma frequency is Drude's, unscreened. All electrons are taken to have one mean free path λ, which isn't calculated. Correlations that make electrons heavier are left out.", "These are the figures of the magnetic order that is given, and can change much with that order.", "The remaining notes are on the crystal's structure and ground state.", "r²SCAN can give a metal moments that are too large, or that the real one lacks, and can choose the wrong order."], "caution": "The crystal's structure or ground state is in some doubt; see the notes after the results.", "structure": {"cell": {"a": 4.074, "c": 6.816}, "sites": [["Mn", "2a", 0, 0, 0], ["Rh", "2c", 0, 0.5, 0.25], ["Pt", "2d", 0, 0.5, 0.75], ["Ga", "2b", 0, 0, 0.5]], "relaxed_in": "r²SCAN", "starting_structure": "a calculated one from the Open Quantum Materials Database"}, "values": {"plasma_frequency_eV": 3.38, "rms_fermi_velocity_1e5_m_per_s": 6.24, "resistivity_times_mean_free_path_1e-16_ohm_m2": 28.7, "lowest_plasma_frequency_eV": 2.86, "highest_plasma_frequency_eV": 4.22, "resistivity_times_mean_free_path_along_best_axis_1e-16_ohm_m2": 20.5, "resistivity_times_mean_free_path_along_worst_axis_1e-16_ohm_m2": 35.9}, "ground_state": {"method": "r²SCAN", "program": "dft", "energy_above_hull_meV_per_atom": 32, "magnetic_order": "antiferromagnetic"}, "notes_on_the_results": {"notes": ["The plasma frequency is 2.86 eV in the ab plane and 4.22 along c, with a root mean square of 3.38. On their own k-mesh, these sums have 0.16 states per eV and atom at the Fermi level.", "The resistivity times λ is 35.9 × 10⁻¹⁶ Ω m² in the ab plane and 20.5 along c, with a harmonic mean of 28.7.", "The remaining notes are on the crystal's structure and ground state.", "The crystal's relaxation began in space group F-43m with 4 atoms in the primitive cell, and didn't keep that symmetry.", "Against the structure on which the magnetic orders were first compared, the lowest one's relaxation strains the crystal by up to 11.1%."]}, "run_times": {"this_property": ["r²SCAN single point with band energies, 3 runs (8 atoms, 720 k-points, spin-polarised): from 17 s (bands at 75 k-points) to 31 s (bands at 320 k-points) on 16 vCPUs (AMD EPYC), summing to 67 s.", "BoltzTraP2, band interpolation and Boltzmann transport, 2 runs (8 atoms, 12 bands): 9 s (180 irreducible k-points) and 10 s (75 irreducible k-points) on 4 vCPUs (AMD EPYC).", "Together these used 19 vCPU-minutes."]}}